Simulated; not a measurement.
{"formula": "LiNdGeO4", "space_group": "Pbcn", "property": "lattice thermal conductivity", "of": {"temperature_K": 600}, "method": {"name": "the phonons' Boltzmann equation with three-phonon, four-phonon and isotope scattering, and wave-like tunnelling between branches, on forces from r²SCAN", "program": "Our DFT code, phono3py 4.13 and FourPhonon 1.3, with our own scripts for the force constants", "known_error": "In our test of r²SCAN near 300 K on 7 crystals with such strongly damped phonons, it was typically a factor of 1.4 from the measured value, and mostly too low."}, "notes": ["The conductivity is a mean over directions, for the perfect lattice as it is at 0 K, whether or not that survives to this temperature.", "The force constants were fitted to the forces in 50 randomly displaced supercells, with Born charges found by perturbation theory in our DFT code with r²SCAN.", "The strongest bonds set the cubic forces' share, which says little of a loosely held atom.", "The carriers' medians are weighted by the heat that each mode carries, and that of the free path needn't be the product of the other two. These medians follow whichever modes still carry the heat, so more scattering can raise them.", "Branches are counted from the lowest at each wavevector.", "The phonons' mesh has 189 wavevectors, and a listed mode's share of the heat is that of all its equivalent wavevectors together. The modes nearest Γ also stand for the longer waves that the mesh misses, so their shares, and those of the lowest frequencies, depend on the mesh.", "Tunnelling between branches is in the conductivity, and is left out of the shares of the heat and of the medians.", "The 4f levels of Nd, which scatter phonons and hold heat in a real crystal, are left out.", "An element's sites are numbered in the order in which the structure lists them.", "Wavevectors q are in the reciprocal axes of the conventional cell.", "Our tests of these vibrations against measurement had no crystal with a partly filled 4f shell in the core.", "The remaining notes are on the crystal's structure and ground state.", "Nd is calculated as trivalent, with its 4f electrons held in the core, so their moment and levels are left out. Its PAW file is pslibrary's, regenerated with an added f projector that was set by agreement with VASP.", "The gap in r²SCAN is usually too narrow, but the 4f levels that are left out, above all Pr's and Tb's, can really lie inside a wide gap, and make the real one narrower still."], "caution": "Some of these results are doubtful; see the notes after them.", "structure": {"cell": {"a": 5.105, "b": 11.95, "c": 5.403}, "sites": [["Li", "4c", 0, 0.2334, 0.25], ["Nd", "4c", 0, 0.887, 0.25], ["Ge", "4c", 0, 0.611, 0.25], ["O", "8d", 0.1755, 0.2973, 0.5473], ["O", "8d", 0.2506, 0.0431, 0.4136]], "relaxed_in": "r²SCAN", "starting_structure": "a measured one from the Crystallography Open Database"}, "values": {"conductivity_W_per_m_K": 2.5, "conductivity_by_axis_W_per_m_K": {"a": 2.8, "b": 2.2, "c": 2.4}, "isotopically_pure_conductivity_W_per_m_K": 2.5, "conductivity_in_100_nm_grains_W_per_m_K": 2.1, "conductivity_by_axis_within_one_100_nm_grain_W_per_m_K": {"a": 2.4, "b": 1.9, "c": 2.1}, "frequency_below_which_heat_is_carried_in_100_nm_grains_cm-1": {"50%": 70, "90%": 227}, "percent_of_heat_by_the_lowest_three_branches_in_100_nm_grains": 59, "lattice_thermal_diffusivity_mm2_per_s": 0.77, "isochoric_heat_capacity_MJ_per_m3_K": 3.24, "heat_carriers": {"median_free_path_nm": 14, "median_speed_km_per_s": 3.1, "median_lifetime_ps": 3.7, "percent_of_heat_capacity_that_carries_half_the_heat": 0.57}, "frequency_below_which_heat_is_carried_cm-1": {"50%": 64, "90%": 199}, "percent_of_heat_by_frequency_cm-1": {"0 to 50": 36, "50 to 100": 42, "100 to 150": 9, "150 to 200": 4, "200 to 250": 2, "250 to 300": 1, "300 to 350": 1, "350 to 400": 1, "over 400": 4}, "percent_of_heat_by_branch": {"1": 27, "2": 24, "3": 15, "4": 4, "5": 7, "6": 1, "7 to 84": 22}, "modes_that_carry_the_most_heat": [{"branch": 1, "at": "q = (1/9, 0, 0)", "equivalent_wavevectors": 2, "frequency_cm-1": 27, "speed_km_per_s": 3.6, "lifetime_ps": 31, "percent_of_heat": 4.1}, {"branch": 2, "at": "q = (0, 1/3, 0)", "equivalent_wavevectors": 2, "frequency_cm-1": 34, "speed_km_per_s": 3.4, "lifetime_ps": 17, "percent_of_heat": 3.2}, {"branch": 3, "at": "q = (1/9, 0, 0)", "equivalent_wavevectors": 2, "frequency_cm-1": 47, "speed_km_per_s": 6.3, "lifetime_ps": 7.7, "percent_of_heat": 3.2}, {"branch": 2, "at": "q = (1/9, 0, 0)", "equivalent_wavevectors": 2, "frequency_cm-1": 27, "speed_km_per_s": 3.6, "lifetime_ps": 21, "percent_of_heat": 2.9}, {"branch": 1, "at": "q = (1/9, 0, 1/7)", "equivalent_wavevectors": 4, "frequency_cm-1": 39, "speed_km_per_s": 3.3, "lifetime_ps": 12, "percent_of_heat": 2.8}, {"branch": 1, "at": "q = (0, 1/3, 0)", "equivalent_wavevectors": 2, "frequency_cm-1": 30, "speed_km_per_s": 3.2, "lifetime_ps": 17, "percent_of_heat": 2.6}, {"branch": 3, "at": "q = (0, 1/3, 0)", "equivalent_wavevectors": 2, "frequency_cm-1": 53, "speed_km_per_s": 5.5, "lifetime_ps": 5.4, "percent_of_heat": 2.5}, {"branch": 2, "at": "q = (1/9, 1/3, 0)", "equivalent_wavevectors": 4, "frequency_cm-1": 40, "speed_km_per_s": 3.3, "lifetime_ps": 9.4, "percent_of_heat": 2.5}], "heat_capacity_weighted_anharmonic_linewidth_percent_of_frequency": 4.8, "cubic_forces_at_classical_thermal_displacements_percent_of_harmonic": 22, "four_phonon_percent_of_heat_carrying_phonons_scattering": 7, "tunnelling_percent_of_conductivity": 25}, "ground_state": {"method": "r²SCAN", "program": "our DFT code", "energy_above_hull_meV_per_atom": 0, "magnetic_order_without_4f_moments": "none"}, "notes_on_the_results": {"notes": ["The conductivity would be 6% higher without four-phonon scattering, and unchanged in the relaxation-time approximation.", "Our own correction for the longest sound waves, which phono3py's mesh samples poorly, gives 14% of the conductivity.", "The grains' walls are taken to scatter every phonon. The conductivity in grains includes 0.62 W/(m K) of tunnelling, which was calculated again with the walls' scattering added to the modes' widths. The values by axis within one grain include tunnelling.", "Tunnelling isn't calculated again for the mean values without four-phonon scattering and with one isotope of each element, but is held at 0.62 W/(m K).", "By the fitted force constants, the lowest optical mode at Γ is 77 cm⁻¹, moving the atoms mostly along a, with 61% of its kinetic energy on Nd, 24% on O (23% on O2) and 14% on Ge; and the lowest mode of the waves that double the cell, at q = (0, 1/2, 0), is 44 cm⁻¹, moving the atoms mostly along c, with 52% of its kinetic energy on Nd, 26% on Ge and 19% on O. A mode can be low because its atoms are heavy, so these shares needn't show which atom is held most loosely.", "At 600 K its phonons are strongly damped. Heat then also shifts their frequencies, which is left out, and can change the value by a third or more.", "A separate calculation of its harmonic spectrum, by frozen waves, found no imaginary mode at its own wavevectors."]}, "run_times": {"this_property": ["Drawing of randomly displaced supercells: 3 s on 4 vCPUs (AMD EPYC).", "Our DFT code, r²SCAN single point, 54 runs: from 9 s (112 atoms, 2 k-points) to 42 s (140 atoms, 2×2×2 k-mesh) on 16 vCPUs, summing to 13 min.", "Our DFT code, r²SCAN DFPT permittivity and Born charges with their ground state (28 atoms, 36 k-points, 144-point k-mesh for the field's response in a reduced basis): 3.1 min on 16 vCPUs (AMD EPYC).", "phono3py and FourPhonon, phonon Boltzmann transport with three-phonon scattering and randomly sampled four-phonon processes, after a fit of force constants to given forces (28 atoms, 189 three-phonon q-points): 9.3 min on 16 vCPUs (AMD EPYC).", "Together these used 6.9 vCPU-hours."]}}